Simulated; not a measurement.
{"formula": "Nb2S3", "space_group": "P2_1/m", "property": "surface energy and work function", "of": {"face": "(1 0 -2)", "terminations": ["S, with Nb (out of NbS) at 0.85 Å and S at 1.06 Å beneath it as cut", "S (out of NbS), with Nb at 0.54 Å, S at 1.48 Å, Nb at 1.74 Å, NbS at 2.31 Å and S at 2.53 Å beneath it as cut"]}, "method": {"name": "r²SCAN on a slab", "program": "dft", "known_error": "In our r²SCAN tests on four faces of Fe and Ni, work functions were 0.25 to 1.0 eV too low, and Fe's mean surface energy matched measurement; other magnets' are untested."}, "notes": ["The slab was started in the crystal's magnetic order, and no other was tried at the face.", "The surface stress is rough: in our test on one face of a metal, it went from 0.8 to 1.9 N/m with the mesh and the thickness.", "The cut isn't flat, but goes round some atoms.", "The cut breaks 10.9 Nb–S (2.61 to 2.80 Å) and 2.2 Nb–Nb (3.25 Å) bonds per nm², for the two new faces together.", "The slab's two sides differ, so its energy and stress are their means, and any pair of numbers is in the order of the terminations.", "The slab is bare and stoichiometric. A learned potential (PET-OMat) chose its cut and starting positions, from which r²SCAN relaxed it, with its middle held. A reconstruction may have been missed, and no other thickness was tried."], "caution": "The crystal's structure or ground state is in some doubt; see the notes after the results.", "values": {"mean_surface_energy_J_per_m2": 0.7, "work_function_eV": [5.16, 4.22], "mean_tensile_surface_stress_averaged_over_directions_N_per_m": 0.4, "outer_atoms_move_out_from_slab_middle_A": [{"S": 0.01}, {"S": 0.21}]}, "structure": {"cell": {"a": 6.225, "b": 3.377, "c": 8.883, "beta": 102.77}, "sites": [["Nb", "2e", 0.1207, 0.25, 0.1362], ["Nb", "2e", 0.3145, 0.25, 0.5077], ["S", "2e", 0.5224, 0.25, 0.3031], ["S", "2e", 0.7377, 0.25, 0.0131], ["S", "2e", 0.9625, 0.25, 0.6565]], "relaxed_in": "r²SCAN", "starting_structure": "a calculated one from the Open Quantum Materials Database", "slab": {"atoms": 30, "thickness_A": 11.9, "surface_cell": {"a": 3.38, "b": 13.6, "gamma": 90.0}}}, "ground_state": {"method": "r²SCAN", "program": "dft", "energy_above_hull_meV_per_atom": 80, "magnetic_order": "ferromagnetic", "kind_of_order_is_decided_in_this_method": false}, "notes_on_the_results": {"notes": ["The remaining notes are on the crystal's structure and ground state.", "The crystal lies 80 meV per atom above another structure of this formula, one from our own calculations in space group P6_322.", "The magnetic order is undecided, since the lowest states are too close to rank with confidence. DFT often gives a metal weak moments that the real one lacks, so this one's may not be real."]}, "run_times": {"this_property": ["The learned potential PET-OMat, first guess at the structure, which DFT may not use (10 atoms): 9 s on 4 vCPUs (AMD EPYC).", "The learned potential PET-OMat, screening and relaxations of candidate slabs, 3 runs (at most 96 atoms): from 65 s (1 face) to 3.5 min (13 faces) on 16 vCPUs, summing to 6.2 min.", "r²SCAN relaxation in a fixed cell, 4 runs (spin-polarised, cell with vacuum, 5 steps): from 31 s (20 atoms, 44 k-points) to 3.0 min (40 atoms, 33 k-points) on 16 vCPUs (AMD EPYC), summing to 7.1 min.", "r²SCAN single point, 10 runs: from 16 s (10 atoms, 1,152 k-points) to 3.0 min (40 atoms, 64 k-points, spin-polarised, cell with vacuum) on 16 vCPUs (AMD EPYC), summing to 10 min.", "Together these used 6.3 vCPU-hours.", "These runs were for 3 cuts of its faces together."]}}